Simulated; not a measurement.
{"formula": "Sc4BSe3", "space_group": "Cmmm", "property": "electric field gradients and quadrupole couplings", "method": {"name": "r²SCAN", "program": "dft", "known_error": "In our tests on 74 crystals, 83 quadrupole couplings of various elements lay typically 10% from the measured ones, and within 25% four times in five, though small ones can be far off."}, "notes": ["The gradients are for atoms at rest. Vzz is the tensor's principal value of largest size. A coupling is the size of eQVzz/h, for the isotope's tabulated quadrupole moment Q (Stone, IAEA, INDC(NDS)-0833, 2021). A site's number counts its element's sites in the structure's order."], "caution": "Some of these results are doubtful; see the notes after them.", "values": {"sites": {"Sc1": {"Vzz_1e21_V_per_m2": 2.34, "asymmetry": 0.2, "isotope": "45Sc", "quadrupole_coupling_size_MHz": 12.4, "highest_NQR_line_MHz": 2.65}, "Sc2": {"Vzz_1e21_V_per_m2": -2.63, "asymmetry": 0.05, "isotope": "45Sc", "quadrupole_coupling_size_MHz": 14.0, "highest_NQR_line_MHz": 3.0}, "B": {"Vzz_1e21_V_per_m2": -0.13, "asymmetry": 0.55, "Vzz_axis": "along b (towards a neighbouring Sc)", "isotope": "11B", "quadrupole_coupling_size_MHz": 0.124, "highest_NQR_line_MHz": 0.065}, "Se1": {"Vzz_1e21_V_per_m2": -4.15, "asymmetry": 0.8}, "Se2": {"Vzz_1e21_V_per_m2": -3.15, "asymmetry": 0.68}}}, "structure": {"cell": {"a": 7.661, "b": 10.724, "c": 3.73}, "sites": [["Sc", "4g", 0.2844, 0, 0], ["Sc", "4j", 0, 0.2762, 0.5], ["B", "2c", 0.5, 0, 0.5], ["Se", "2d", 0, 0, 0.5], ["Se", "4e", 0.25, 0.25, 0]], "relaxed_in": "r²SCAN", "starting_structure": "a calculated one from the Alexandria database"}, "ground_state": {"method": "r²SCAN", "program": "dft", "energy_above_hull_meV_per_atom": 32, "magnetic_order": "none"}, "notes_on_the_results": {"notes": ["By Löwdin's projections, B's p orbital along the axis of Vzz holds 1.00 electrons, and the two across it 0.99 each on average. These counts move charge from anions to cations, so they compare only between sites with like neighbours, and to about 0.03 electron. In our tests an imbalance of under 0.2 electron followed the gradient poorly.", "At Sc1, Sc2, Se1 and Se2, a coarser mesh of k-points may change the gradient by up to a quarter, or by 0.04 × 10²¹ V/m² where it is small.", "Where the asymmetry is near 1, Vzz's sign and axis say little."]}, "run_times": {"this_property": ["r²SCAN single point with electric field gradients, 2 runs (8 atoms): 15 s (1,248 k-points) and 20 s (2,662 k-points) on 16 vCPUs (AMD EPYC).", "r²SCAN single point (8 atoms, 600 k-points): 26 s on 4 vCPUs (AMD EPYC).", "Together these used 11 vCPU-minutes."]}}